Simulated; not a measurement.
{"formula": "CaYIrO6", "space_group": "P-31c", "property": "Bader charges", "method": {"name": "r²SCAN, with Bader's analysis of the density", "program": "our DFT code", "known_error": "In our tests on over 100 crystals, our DFT code's and VASP's mean charges of an element differed by 0.01 e in the median, and by about 0.3 e at most, in perchlorates, where our DFT code's match a calculation with all the electrons."}, "notes": ["A Bader charge is not an oxidation state: in a salt it's usually smaller, and in an alloy it also counts how the atoms share the space.", "Our own script averages the atoms' charges, and gives any maximum of the density on a bond between two like atoms of a non-metal or metalloid to those atoms.", "Electrons between the atoms, as in an electride, count as an atom's unless the density has a maximum there.", "The values leave out spin–orbit coupling.", "The remaining notes are on the crystal's structure and ground state.", "Without a U, r²SCAN can turn an insulating oxide or halide with moments into a metal.", "The magnetic orders were compared without spin–orbit coupling, which is strong on Ir, and can change which is lowest.", "r²SCAN can give a metal moments that are too large, or that the real one lacks, and can choose the wrong order."], "caution": "The crystal's structure or ground state is in some doubt; see the notes after the results.", "structure": {"cell": {"a": 5.511, "c": 9.372}, "sites": [["Ca", "2b", 0, 0, 0], ["Y", "2c", "1/3", "2/3", 0.25], ["Ir", "2d", "2/3", "1/3", 0.25], ["O", "12i", 0.0471, 0.383, 0.636]], "relaxed_in": "r²SCAN", "starting_structure": "a calculated one from the Alexandria database"}, "values": {"mean_charges_e": {"Ca": 1.65, "Y": 2.25, "Ir": 2.43, "O": -1.06}, "mean_basin_volumes_Å3": {"Ca": 12.3, "Y": 12.7, "Ir": 10.1, "O": 14.7}}, "ground_state": {"method": "r²SCAN", "program": "our DFT code", "energy_above_hull_meV_per_atom": 119, "magnetic_order": "ferromagnetic"}, "notes_on_the_results": {"notes": ["The remaining notes are on the crystal's structure and ground state.", "The Ir ions lie on a symmetry axis and, by a rough count from the net moment, may have their d level partly filled. Uniform strains that split it led to no clearly lower state, but no run started from a Jahn–Teller distortion that alternates from ion to ion. So r²SCAN could have missed a gap that needs such a distortion, or an order of the orbitals or charges."]}, "run_times": {"this_property": ["Our DFT code, r²SCAN single point with Bader charges (18 atoms, 600 k-points, spin-polarised): 33 s on 16 vCPUs (AMD EPYC)."]}}